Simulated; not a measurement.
{"formula": "Sr2YMnS5", "space_group": "Cmc2_1", "property": "lattice thermal conductivity", "of": {"temperature_K": 300}, "method": {"name": "the phonons' Boltzmann equation with three-phonon, four-phonon and isotope scattering but none by spins, and wave-like tunnelling between branches, on forces from r²SCAN", "program": "The DFT code, phono3py 4.13 and FourPhonon 1.3, with our own scripts for the force constants", "known_error": "In our test of r²SCAN near 300 K on 44 crystals that are bonded in three dimensions, it lay typically 13% above single crystals' measured values and 50% above polycrystals', and one in ten was off by a factor of 2. None of those was a metal or a magnet, or held hydrogen."}, "notes": ["The crystal is taken as perfectly ordered, and any mixing of its elements on one kind of site, as in a solid solution, would usually lower the conductivity, and greatly if their masses differ widely.", "The conductivity is a mean over directions, for the perfect lattice as it is at 0 K, whether or not that survives to this temperature.", "The force constants were fitted to the forces in 40 randomly displaced supercells, without the long-range forces of Born charges, for which the crystal's gap in r²SCAN is too narrow.", "The strongest bonds set the cubic forces' share, which says little of a loosely held atom.", "The carriers' medians are weighted by the heat that each mode carries, and that of the free path needn't be the product of the other two. These medians follow whichever modes still carry the heat, so more scattering can raise them.", "The carriers' speed along a direction is only its part that way, and the figures that name no direction are of the mean.", "Branches are counted from the lowest at each wavevector.", "The phonons' mesh has 390 wavevectors, and a listed mode's share of the heat is that of all its equivalent wavevectors together. The modes nearest Γ also stand for the longer waves that the mesh misses, so their shares, and those of the lowest frequencies, depend on the mesh.", "Tunnelling between branches is in the conductivity, and is left out of the shares of the heat and of the medians.", "An element's sites are numbered in the order in which the structure lists them.", "The heat capacity and the diffusivity too are the vibrations' alone.", "Wavevectors q are in the reciprocal axes of the conventional cell. After ≡ comes the shortest equivalent one.", "The remaining notes are on the crystal's structure and ground state.", "r²SCAN can choose the wrong magnetic order, or give one to a crystal that really has none."], "caution": "The crystal's structure or ground state is in some doubt; see the notes after the results.", "values": {"conductivity_W_per_m_K": 1.4, "conductivity_by_axis_W_per_m_K": {"a": 2.6, "b": 0.71, "c": 0.96}, "isotopically_pure_conductivity_W_per_m_K": 1.4, "conductivity_in_100_nm_grains_W_per_m_K": 1.2, "conductivity_by_axis_within_one_100_nm_grain_W_per_m_K": {"a": 2.2, "b": 0.56, "c": 0.77}, "frequency_below_which_heat_is_carried_in_100_nm_grains_cm-1": {"50%": 54, "90%": 141}, "percent_of_heat_by_the_lowest_three_branches_in_100_nm_grains": 51, "lattice_thermal_diffusivity_mm2_per_s": 0.89, "isochoric_heat_capacity_MJ_per_m3_K": 1.61, "heat_carriers": {"median_free_path_nm": 15, "median_speed_km_per_s": 2.2, "median_lifetime_ps": 5.8, "percent_of_heat_capacity_that_carries_half_the_heat": 0.96}, "heat_carriers_along_the_best_direction": {"median_speed_km_per_s": 1.9, "median_lifetime_ps": 4.1, "percent_of_heat_capacity_that_carries_half_the_heat": 0.98}, "heat_carriers_along_the_worst_direction": {"median_speed_km_per_s": 1.9, "median_lifetime_ps": 12, "percent_of_heat_capacity_that_carries_half_the_heat": 0.1}, "frequency_below_which_heat_is_carried_cm-1": {"50%": 44, "90%": 123}, "percent_of_heat_by_frequency_cm-1": {"0 to 25": 24, "25 to 50": 32, "50 to 75": 19, "75 to 100": 10, "100 to 125": 5, "125 to 150": 2, "150 to 175": 1, "175 to 200": 0, "200 to 225": 1, "225 to 250": 2, "over 250": 3}, "percent_of_heat_by_branch": {"1": 19, "2": 22, "3": 19, "4": 6, "5": 4, "6": 4, "7 to 54": 27}, "modes_that_carry_the_most_heat": [{"branch": 3, "at": "q = (1/13, 0, 0)", "equivalent_wavevectors": 2, "frequency_cm-1": 34, "speed_km_per_s": 5.3, "lifetime_ps": 19, "percent_of_heat": 4.2}, {"branch": 3, "at": "q = (0, 0, 1/5)", "equivalent_wavevectors": 2, "frequency_cm-1": 23, "speed_km_per_s": 4.0, "lifetime_ps": 30, "percent_of_heat": 3.1}, {"branch": 2, "at": "q = (1/13, 0, 1/5)", "equivalent_wavevectors": 4, "frequency_cm-1": 21, "speed_km_per_s": 2.5, "lifetime_ps": 34, "percent_of_heat": 2.8}, {"branch": 2, "at": "q = (0, 1/3, 0)", "equivalent_wavevectors": 2, "frequency_cm-1": 19, "speed_km_per_s": 2.8, "lifetime_ps": 41, "percent_of_heat": 2.7}, {"branch": 3, "at": "q = (1/13, 1/3, 0)", "equivalent_wavevectors": 4, "frequency_cm-1": 44, "speed_km_per_s": 4.7, "lifetime_ps": 7.7, "percent_of_heat": 2.4}, {"branch": 1, "at": "q = (1/13, 0, 0)", "equivalent_wavevectors": 2, "frequency_cm-1": 18, "speed_km_per_s": 2.8, "lifetime_ps": 35, "percent_of_heat": 2.3}, {"branch": 2, "at": "q = (1/13, 1/3, 1/5)", "equivalent_wavevectors": 8, "frequency_cm-1": 27, "speed_km_per_s": 2.4, "lifetime_ps": 17, "percent_of_heat": 2.3}, {"branch": 3, "at": "q = (1/13, 0, 1/5)", "equivalent_wavevectors": 4, "frequency_cm-1": 42, "speed_km_per_s": 4.6, "lifetime_ps": 7.9, "percent_of_heat": 2.2}], "heat_capacity_weighted_anharmonic_linewidth_percent_of_frequency": 3.0, "cubic_forces_at_classical_thermal_displacements_percent_of_harmonic": 21, "four_phonon_percent_of_heat_carrying_phonons_scattering": 10, "tunnelling_percent_of_conductivity": 14}, "structure": {"cell": {"a": 4.057, "b": 17.403, "c": 12.193}, "sites": [["Sr", "4a", 0, 0.1199, 0], ["Sr", "4a", 0, 0.1245, 0.3509], ["Y", "4a", 0, 0.1998, 0.6593], ["Mn", "4a", 0, 0.4468, 0.2518], ["S", "4a", 0, 0.0324, 0.6676], ["S", "4a", 0, 0.3038, 0.0125], ["S", "4a", 0, 0.3185, 0.3159], ["S", "4a", 0, 0.3497, 0.6748], ["S", "4a", 0, 0.4993, 0.9159]], "relaxed_in": "r²SCAN", "starting_structure": "a calculated one from the Alexandria database"}, "ground_state": {"method": "r²SCAN", "program": "dft", "energy_above_hull_meV_per_atom": 60, "magnetic_order": "antiferromagnetic"}, "notes_on_the_results": {"notes": ["The forces are those of the antiferromagnetic state that was calculated, at 0 K. Its spins then have less symmetry than the crystal, so the fit averages the force constants over their domains, and misses the harmonic forces by 2.4%. Heat that the spins carry is left out, and so is their scattering of phonons. That scattering would lower the lattice's part, above all where the spins are disordered. In our test at 300 K, MnF₂, MnO and MnTe, and NiO and Fe₂O₃ with a U, came out at 0.7 to 1.4 times their measured conductivities, but Cr₂O₃ at 3.4 times.", "The conductivity would be 12% higher without four-phonon scattering, and 4% lower in the relaxation-time approximation.", "Our own correction for the longest sound waves, which phono3py's mesh samples poorly, gives 12% of the conductivity.", "The grains' walls are taken to scatter every phonon. The conductivity in grains includes 0.20 W/(m K) of tunnelling, which was calculated again with the walls' scattering added to the modes' widths. The values by axis within one grain include tunnelling.", "Tunnelling isn't calculated again for the mean values without four-phonon scattering and with one isotope of each element, but is held at 0.20 W/(m K).", "By the fitted force constants, the lowest optical mode at Γ is 51 cm⁻¹, with 43% of its kinetic energy on S (22% on S1), 31% on Sr (16% on Sr2 and 15% on Sr1), 13% on Y and 13% on Mn; and the lowest mode of the waves that double the cell, at the zone-boundary point q = (1, 0, 0) ≡ (0, 1, 0), is 25 cm⁻¹, moving the atoms mostly along c, with 41% of its kinetic energy on Sr (26% on Sr2 and 15% on Sr1), 27% on Y and 26% on S. Under 40 cm⁻¹ the fit can be off by tens of cm⁻¹, and can hide a weak instability. A mode can be low because its atoms are heavy, so these shares needn't show which atom is held most loosely.", "A separate calculation of its harmonic spectrum, by frozen waves, found no imaginary mode at its own wavevectors.", "The remaining notes are on the crystal's structure and ground state.", "Against the structure on which the magnetic orders were first compared, the lowest one's relaxation strains the crystal by up to 1.3% and shifts atoms by up to 0.14 Å.", "Calculated moments can open a gap as narrow as this crystal's in one that is really a metal, as r²SCAN's do in TaSe₂, though a real gap may also be wider."]}, "run_times": {"this_property": ["Drawing of randomly displaced supercells: 2 s on 4 vCPUs (AMD EPYC).", "r²SCAN single point, 44 runs (spin-polarised): from 88 s (108 atoms, 12 k-points) to 7.1 min (180 atoms, 12 k-points) on 16 vCPUs (AMD EPYC), summing to 2.6 h.", "phono3py and FourPhonon, phonon Boltzmann transport with three-phonon scattering and randomly sampled four-phonon processes, after a fit of force constants to given forces (18 atoms, 390 three-phonon q-points): 6.4 min on 16 vCPUs (AMD EPYC).", "Together these used 43 vCPU-hours."]}}